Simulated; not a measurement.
{"material": "amorphous SiO₂/largely crystalline HfO₂ with an oxide layer of 75% Ba and 25% Rb", "family": "dipole layers between amorphous silica and largely crystalline hafnia", "design": {"dopant": "Ba", "codopant": "Rb", "share": 25}, "added_cations_1e14_per_cm2": {"Ba": 5.44, "Rb": 1.81}, "method": "Learned potentials made this structure. NEP89 quenched the two films, and PET-MAD relaxed them, and then, with every mass set to 25 u, melted the middle of the stack at 5000 K, held it at 3200 K for 4.5 ps, cooled it to 1400 K in 9 ps and then to 100 K, and relaxed it. r²SCAN at 500 eV (PAW, Γ point, dipole correction) then relaxed it for up to 12 steps, towards 0.12 eV/Å. Atoms tagged 0 stayed where the potentials put them, and those tagged 2 moved as one body. The undoped stacks' and crystalline oxides' values were calculated beforehand in the DFT code, with the same PAW files. A threshold shift is the vacuum step of a blank, which is the same stack with a layer of HfO₂, less this stack's.", "check_against_measurements": "This method missed its check: for six elements, differences between mean shifts were 0.32 V off, where 0.25 was allowed and predicting no change gives 0.44. That supports a large change's direction, and not its size. The other quantities are unchecked. No measured shift was compared for Ba. No measured shift was compared for Rb.", "limits": "There is no silicon channel, gate metal or fixed charge, and the layer was put at the interface by hand. The potentials have no explicit long-range electrostatics. PET-MAD's energies favour large dipoles more than r²SCAN's do, so it probably exaggerates differences between layers. The slab's free faces can set its gap. The melt's height is fixed by an assumed volume for each oxide, which the added thickness mostly repeats.", "note": "This is one small glass. Its step scatters from glass to glass by 0.6 to 1.2 V, depending on the layer, so only the mean of many is a prediction. A state's shares are as the DFT code divides it among the atoms, and another division would give other shares.", "zero_of_the_shifts": "The blank only adds HfO₂ to HfO₂, which should shift nothing, yet its vacuum step lies 0.26 ± 0.05 V from that of the stack with no layer, for an unknown cause. So the zero of these shifts is unsure by about that much, and those from the blank were mostly more negative than the measured ones.", "threshold_shift_of_all_cells_V": {"mean": -1.419, "standard_error": 0.091, "cells": 123, "mean_from_the_stack_with_no_layer": -1.155}, "r2SCAN": {"vacuum_step_hafnia_less_silica_eV": -1.212, "slab_gap_eV": 3.24, "highest_filled_state_shares": {"Si": 0.04, "O": 0.95, "Hf": 0.0, "Ba": 0.01, "Rb": 0.0}, "lowest_empty_state_shares": {"Si": 0.0, "O": 0.47, "Hf": 0.52, "Ba": 0.0, "Rb": 0.0}, "threshold_shift_V": -0.64, "largest_force_left_eV_per_angstrom": 0.059, "dopants": {"Ba": {"effective_coordination_number": 5.51, "oxygen_bond_angstrom": 2.711, "share_of_its_oxygens_on_Si": 0.85, "share_of_its_oxygens_on_Hf": 0.26}, "Rb": {"effective_coordination_number": 6.34, "oxygen_bond_angstrom": 2.912, "share_of_its_oxygens_on_Si": 0.58, "share_of_its_oxygens_on_Hf": 0.58}}, "Si_O_Si_bridges": 39, "oxygens_on_one_Si": 18, "O_O_bonds": 0}, "structure_from_the_learned_potentials": {"cell_angstrom": [10.5, 10.5, 30.0], "elements": "Si Si Si O O O O O Si O O O O O O O O O Si O Si O O O Si O O O O O Si O Si O O Si Si O Si Si Si O O O Si O O O Si O O Si O Si Si O O O O O O O O Si O O O Si Si O Si Si Hf O O Hf Hf O Hf O O O O O O Hf O Hf O Hf Hf O O Hf Hf O O O O Hf O O Hf O O O O Hf Hf Hf O Hf O O O O O Hf O O O O O Hf O Hf Hf O Hf O O O Hf O Hf O O O O O Hf O O O O Ba Rb Ba Ba Ba O O Ba Ba O Rb O O O", "tags": "101000110010010110110100101010110101100011110110011011010001100101011000122122212221121222221212122211121121112211112121112121221111222221211121111111111111111", "positions_angstrom": [[4.974, 9.556, 10.807], [5.356, 6.507, 6.067], [5.408, 1.714, 9.453], [4.18, 5.397, 5.906], [1.628, 4.806, 5.834], [1.114, 8.47, 8.001], [4.88, 2.746, 10.485], [5.226, 9.323, 12.374], [8.049, 5.33, 6.278], [6.78, 2.412, 8.731], [1.761, 1.08, 15.816], [6.089, 2.103, 6.214], [2.906, 4.525, 8.13], [5.751, 9.291, 15.027], [0.042, 10.028, 6.202], [0.036, 5.753, 12.371], [7.148, 0.355, 13.39], [6.75, 5.894, 5.473], [2.941, 5.577, 9.404], [0.262, 5.194, 16.677], [1.043, 8.726, 6.408], [5.409, 8.177, 10.003], [2.514, 9.02, 5.849], [9.442, 9.755, 8.535], [1.948, 9.882, 11.407], [4.476, 9.098, 7.753], [3.363, 9.774, 10.611], [7.927, 3.803, 6.787], [1.589, 0.999, 11.565], [8.487, 1.21, 6.984], [0.234, 4.981, 10.992], [2.777, 3.052, 12.952], [0.017, 8.71, 9.158], [3.756, 2.658, 15.387], [3.513, 2.834, 6.193], [2.846, 2.029, 16.579], [0.28, 1.338, 15.162], [0.571, 7.324, 5.748], [4.574, 1.642, 6.566], [4.758, 7.742, 8.587], [6.4, 9.353, 13.556], [2.822, 6.15, 17.325], [5.834, 0.28, 10.164], [3.66, 1.188, 17.664], [0.358, 5.767, 6.187], [4.507, 4.791, 13.813], [0.658, 9.392, 10.47], [5.62, 6.753, 7.649], [9.351, 6.058, 8.713], [1.444, 5.621, 10.133], [9.372, 4.93, 9.966], [4.083, 9.208, 6.172], [3.902, 5.436, 10.663], [4.116, 3.248, 13.916], [9.804, 0.37, 7.406], [9.64, 7.413, 9.543], [4.896, 7.964, 5.447], [0.142, 5.61, 7.808], [4.504, 1.344, 8.171], [0.596, 3.385, 11.396], [7.118, 2.202, 15.317], [0.369, 1.413, 8.111], [4.37, 0.25, 5.748], [6.877, 1.928, 13.687], [9.456, 5.36, 5.452], [0.448, 2.056, 13.655], [3.315, 7.041, 8.753], [1.449, 2.364, 12.409], [1.336, 6.457, 16.77], [8.207, 6.273, 7.599], [3.06, 4.377, 6.506], [7.349, 2.369, 7.195], [1.036, 0.486, 20.281], [9.912, 5.217, 24.496], [6.415, 8.024, 24.552], [8.298, 8.673, 20.573], [1.165, 9.175, 24.121], [9.914, 10.467, 24.497], [8.162, 3.925, 24.125], [8.636, 2.372, 18.134], [1.164, 7.705, 22.73], [1.162, 5.181, 22.538], [2.912, 5.218, 24.492], [6.162, 1.362, 20.878], [10.275, 9.229, 20.67], [2.914, 1.342, 23.022], [1.813, 9.437, 19.272], [8.165, 9.174, 24.125], [6.41, 2.775, 24.553], [6.412, 1.338, 23.027], [1.163, 3.925, 24.12], [8.161, 2.454, 22.739], [6.418, 8.681, 21.108], [2.914, 6.591, 23.022], [6.959, 3.06, 17.088], [4.672, 10.431, 22.539], [9.828, 6.741, 20.947], [2.914, 8.028, 24.547], [4.669, 5.182, 22.54], [4.664, 3.925, 24.122], [9.713, 1.416, 20.9], [2.198, 3.371, 17.3], [9.089, 6.314, 17.489], [8.164, 7.704, 22.736], [6.421, 6.155, 20.972], [4.651, 9.387, 19.244], [8.162, 5.178, 22.542], [3.761, 4.54, 18.053], [8.349, 5.41, 20.409], [4.568, 0.911, 19.497], [4.666, 7.706, 22.734], [9.911, 1.339, 23.025], [8.672, 7.594, 16.161], [2.882, 7.275, 20.88], [8.085, 7.078, 19.134], [5.359, 4.249, 17.07], [8.163, 10.429, 22.542], [4.832, 7.79, 20.376], [6.413, 5.215, 24.499], [2.924, 1.088, 20.801], [4.174, 3.214, 19.583], [6.255, 1.58, 18.319], [1.162, 10.43, 22.538], [7.916, 1.552, 19.878], [9.916, 8.027, 24.548], [10.483, 3.254, 17.858], [4.667, 9.175, 24.123], [1.161, 2.454, 22.731], [1.082, 7.819, 20.049], [0.776, 1.762, 18.794], [1.387, 7.18, 15.357], [9.646, 4.699, 19.081], [6.415, 6.589, 23.026], [4.664, 2.456, 22.733], [9.913, 6.59, 23.024], [6.414, 10.465, 24.501], [2.915, 10.468, 24.491], [10.154, 2.589, 15.979], [2.911, 2.777, 24.546], [4.58, 5.779, 19.47], [5.328, 4.325, 20.718], [1.875, 9.02, 12.726], [9.914, 2.777, 24.55], [8.039, 4.771, 16.732], [0.553, 7.187, 18.106], [9.946, 8.356, 13.815], [3.244, 9.176, 16.51], [7.698, 10.049, 16.592], [9.484, 1.61, 10.175], [2.712, 6.532, 12.868], [7.159, 3.75, 20.119], [9.891, 0.045, 15.15], [9.348, 4.376, 14.323], [6.086, 4.578, 11.396], [7.824, 2.904, 12.826], [6.02, 6.54, 15.419], [8.076, 10.146, 19.297], [7.466, 8.195, 13.287], [5.316, 2.304, 13.36]]}, "structure_after_r2SCAN": {"cell_angstrom": [10.5, 10.5, 30.0], "elements": "Si Si Si O O O O O Si O O O O O O O O O Si O Si O O O Si O O O O O Si O Si O O Si Si O Si Si Si O O O Si O O O Si O O Si O Si Si O O O O O O O O Si O O O Si Si O Si Si Hf O O Hf Hf O Hf O O O O O O Hf O Hf O Hf Hf O O Hf Hf O O O O Hf O O Hf O O O O Hf Hf Hf O Hf O O O O O Hf O O O O O Hf O Hf Hf O Hf O O O Hf O Hf O O O O O Hf O O O O Ba Rb Ba Ba Ba O O Ba Ba O Rb O O O", "tags": "101000110010010110110100101010110101100011110110011011010001100101011000122122212221121222221212122211121121112211112121112121221111222221211121111111111111111", "positions_angstrom": [[5.022, 9.55, 10.755], [5.356, 6.507, 6.067], [5.412, 1.708, 9.447], [4.18, 5.397, 5.906], [1.628, 4.806, 5.834], [1.114, 8.47, 8.001], [4.867, 2.736, 10.47], [5.256, 9.326, 12.324], [8.049, 5.33, 6.278], [6.78, 2.412, 8.731], [1.952, 1.112, 15.557], [6.089, 2.103, 6.214], [2.906, 4.525, 8.13], [5.916, 9.261, 14.914], [0.042, 10.028, 6.202], [0.1, 5.765, 12.324], [7.299, 0.284, 13.234], [6.75, 5.894, 5.473], [2.969, 5.573, 9.386], [0.452, 5.224, 16.404], [1.043, 8.726, 6.408], [5.465, 8.163, 9.975], [2.514, 9.02, 5.849], [9.442, 9.755, 8.535], [2.023, 9.899, 11.316], [4.476, 9.098, 7.753], [3.42, 9.74, 10.501], [7.927, 3.803, 6.787], [1.717, 1.024, 11.382], [8.487, 1.21, 6.984], [0.29, 4.997, 10.944], [2.882, 3.047, 12.839], [0.017, 8.71, 9.158], [3.953, 2.72, 15.226], [3.513, 2.834, 6.193], [3.002, 2.058, 16.367], [0.44, 1.317, 14.968], [0.571, 7.324, 5.748], [4.574, 1.642, 6.566], [4.758, 7.742, 8.587], [6.505, 9.307, 13.422], [3.022, 6.166, 17.011], [5.879, 0.28, 10.134], [3.805, 1.202, 17.445], [0.358, 5.767, 6.187], [4.748, 4.733, 13.556], [0.687, 9.378, 10.461], [5.62, 6.753, 7.649], [9.351, 6.058, 8.713], [1.483, 5.669, 10.104], [9.397, 4.934, 9.961], [4.083, 9.208, 6.172], [3.965, 5.424, 10.608], [4.281, 3.213, 13.711], [9.804, 0.37, 7.406], [9.633, 7.416, 9.544], [4.896, 7.964, 5.447], [0.142, 5.61, 7.808], [4.504, 1.344, 8.171], [0.685, 3.409, 11.295], [7.314, 2.253, 15.053], [0.369, 1.413, 8.111], [4.37, 0.25, 5.748], [6.997, 1.867, 13.461], [9.456, 5.36, 5.452], [0.53, 2.004, 13.447], [3.315, 7.041, 8.753], [1.568, 2.37, 12.251], [1.522, 6.488, 16.508], [8.207, 6.273, 7.599], [3.06, 4.377, 6.506], [7.349, 2.369, 7.195], [1.21, 0.522, 20.006], [10.08, 5.315, 24.216], [6.583, 8.122, 24.272], [8.465, 8.744, 20.31], [1.333, 9.273, 23.841], [10.082, 10.565, 24.217], [8.33, 4.023, 23.845], [8.802, 2.426, 17.894], [1.332, 7.804, 22.45], [1.33, 5.279, 22.258], [3.08, 5.316, 24.212], [6.325, 1.474, 20.618], [10.443, 9.297, 20.388], [3.082, 1.44, 22.742], [2.014, 9.465, 19.034], [8.334, 9.272, 23.845], [6.578, 2.873, 24.272], [6.581, 1.436, 22.747], [1.331, 4.024, 23.84], [8.329, 2.552, 22.459], [6.592, 8.715, 20.84], [3.082, 6.69, 22.742], [7.129, 3.09, 16.847], [4.84, 10.529, 22.259], [9.999, 6.813, 20.674], [3.082, 8.126, 24.267], [4.837, 5.28, 22.26], [4.832, 4.023, 23.842], [9.893, 1.505, 20.628], [2.354, 3.395, 17.094], [9.286, 6.344, 17.228], [8.332, 7.802, 22.456], [6.591, 6.211, 20.691], [4.829, 9.435, 19.001], [8.331, 5.276, 22.262], [3.946, 4.574, 17.791], [8.519, 5.481, 20.132], [4.738, 0.966, 19.257], [4.834, 7.804, 22.454], [10.079, 1.437, 22.745], [8.854, 7.617, 15.909], [3.05, 7.302, 20.608], [8.269, 7.137, 18.855], [5.566, 4.313, 16.843], [8.331, 10.527, 22.262], [5.001, 7.833, 20.109], [6.581, 5.314, 24.219], [3.087, 1.168, 20.531], [4.346, 3.264, 19.328], [6.416, 1.623, 18.061], [1.33, 10.529, 22.258], [8.093, 1.635, 19.633], [10.085, 8.125, 24.268], [10.662, 3.286, 17.626], [4.835, 9.273, 23.843], [1.329, 2.552, 22.451], [1.255, 7.867, 19.802], [0.927, 1.734, 18.483], [1.56, 7.239, 15.11], [9.847, 4.746, 18.841], [6.583, 6.687, 22.746], [4.832, 2.554, 22.453], [10.081, 6.688, 22.744], [6.582, 10.563, 24.221], [3.083, 10.566, 24.211], [10.33, 2.587, 15.769], [3.08, 2.876, 24.266], [4.74, 5.816, 19.207], [5.498, 4.373, 20.457], [1.993, 9.08, 12.662], [10.082, 2.875, 24.27], [8.242, 4.785, 16.493], [0.758, 7.208, 17.852], [10.042, 8.329, 13.607], [3.403, 9.215, 16.273], [7.893, 10.072, 16.409], [9.479, 1.596, 10.218], [2.882, 6.578, 12.783], [7.322, 3.829, 19.804], [10.062, 0.016, 14.985], [9.401, 4.28, 14.112], [6.2, 4.584, 11.187], [7.913, 2.8, 12.513], [6.2, 6.53, 15.216], [8.236, 10.226, 19.06], [7.514, 8.121, 13.077], [5.419, 2.176, 13.189]]}, "run_times": ["melt and quench of 2 cells with the learned potential PET-MAD, 64 runs (159 atoms): 1,761 to 6,635 s each on 4 vCPUs (AMD EPYC, Intel Xeon).", "r²SCAN relaxation, 123 runs (159 atoms): 126 to 4,817 s each on 16 vCPUs (AMD EPYC, Intel Xeon).", "HSE06 single point, 4 runs (159 atoms): 655 to 1,001 s each on 16 vCPUs (Intel Xeon)."]}